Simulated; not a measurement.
{"formula": "YSn3", "space_group": "I4/mmm", "property": "plasma frequency and Fermi velocity", "method": {"name": "r²SCAN", "program": "The DFT code and BoltzTraP2 26.3.1", "known_error": "In our tests on 28 metals, its plasma frequencies missed the measured ones by 13% in the median and were mostly too high, most of all in the magnets Fe and FeSn, at 1.7 and 2.6 times the measured."}, "notes": ["BoltzTraP2 interpolated the bands from 3562 irreducible k-points. The sums over the Fermi surface are at 300 K, without spin–orbit coupling. The plasma frequency is Drude's, unscreened. All electrons are taken to have one mean free path λ, which isn't calculated. Correlations that make electrons heavier are left out.", "The remaining notes are on the crystal's structure and ground state.", "r²SCAN puts grey tin, the reference for Sn, about 0.1 eV per atom too far below white tin, the metal (against the real difference in Mehl et al., arXiv:2010.07168). So a metal's formation energy can be about 0.1 eV too high for each Sn atom, as our fit to measured intermetallics also finds, with a wide scatter. That changes its energy above the hull only where elemental Sn is a competing phase."], "caution": "The crystal's structure or ground state is in some doubt; see the notes after the results.", "structure": {"cell": {"a": 4.446, "c": 10.584}, "sites": [["Y", "2a", 0, 0, 0], ["Sn", "2b", 0, 0, 0.5], ["Sn", "4d", 0, 0.5, 0.25]], "relaxed_in": "r²SCAN", "starting_structure": "a calculated one from the Alexandria database"}, "values": {"plasma_frequency_eV": 6.4, "rms_fermi_velocity_1e5_m_per_s": 8.44, "resistivity_times_mean_free_path_1e-16_ohm_m2": 10.9, "lowest_plasma_frequency_eV": 5.38, "highest_plasma_frequency_eV": 6.85, "resistivity_times_mean_free_path_along_best_axis_1e-16_ohm_m2": 9.97, "resistivity_times_mean_free_path_along_worst_axis_1e-16_ohm_m2": 13.3}, "ground_state": {"method": "r²SCAN", "program": "dft", "energy_above_hull_meV_per_atom": 109, "magnetic_order": "none"}, "notes_on_the_results": {"notes": ["The plasma frequency is 6.85 eV in the ab plane and 5.38 along c, with a root mean square of 6.40. On their own k-mesh, these sums have 0.58 states per eV and atom at the Fermi level.", "The resistivity times λ is 9.97 × 10⁻¹⁶ Ω m² in the ab plane and 13.3 along c, with a harmonic mean of 10.9.", "The remaining notes are on the crystal's structure and ground state.", "Another structure of this formula, one built by analogy with a form of YGe₃, in space group Cmcm, lies 104 meV per atom below the crystal."]}, "run_times": {"this_property": ["r²SCAN single point with band energies, 7 runs (4 atoms, 512 k-points): from 11 s (bands at 89 k-points) to 21 s (bands at 320 k-points) on 4 vCPUs (Intel Xeon), summing to 2.0 min.", "r²SCAN single point with band energies, 2 runs (4 atoms, 512 k-points): 14 s (bands at 1,224 k-points) and 46 s (bands at 3,562 k-points) on 16 vCPUs (Intel Xeon).", "BoltzTraP2, band interpolation and Boltzmann transport, 4 runs (4 atoms, 4 bands): from 7 s (89 irreducible k-points) to 14 s (1,224 irreducible k-points) on 4 vCPUs (AMD EPYC), summing to 41 s.", "BoltzTraP2, band interpolation and Boltzmann transport (4 atoms, 4 bands, 3,562 irreducible k-points): 73 s on 32 vCPUs (AMD EPYC).", "Together these used 66 vCPU-minutes."]}}